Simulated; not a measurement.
{"formula": "Rb3AgS2", "space_group": "Ibam", "property": "band gap", "method": {"name": "HSE06, without phonons or spin–orbit coupling, but for the values that name the coupling", "program": "dft", "known_error": "In our tests on 80 compounds of Cu or Ag, HSE06 missed the measured gap by 0.35 eV on average, and was usually too narrow."}, "caution": "The crystal's structure or ground state is in some doubt; see the notes after the results.", "values": {"band_gap_eV": 2.89, "gap_type": "direct", "valence_top_at": "Γ", "conduction_bottom_at": "Γ", "least_direct_gap_eV": 2.89, "band_gap_with_spin_orbit_eV": 2.89}, "structure": {"cell": {"a": 7.238, "b": 13.676, "c": 8.469}, "sites": [["Rb", "4a", 0, 0, 0.25], ["Rb", "8g", 0, 0.2645, 0.25], ["Ag", "4d", 0.5, 0, 0], ["S", "8j", 0.2424, 0.3813, 0]], "relaxed_in": "r²SCAN+rVV10", "starting_structure": "a calculated one, made by putting other elements into a structure from the Materials Project or the Crystallography Open Database and relaxing it with the learned potential PET-OMat"}, "ground_state": {"method": "r²SCAN+rVV10", "program": "dft", "energy_above_hull_meV_per_atom": 58, "band_gap_eV": 2.17, "magnetic_order": "none"}, "notes_on_the_results": {"notes": ["Spin–orbit coupling doesn't change the gap in r²SCAN on this structure, and so is taken not to change HSE06's.", "The remaining notes are on the crystal's structure and ground state.", "The crystal lies 58 meV per atom above another structure of this formula, one built by analogy with a form of Rb₃AgSe₂, in space group R-3c."]}, "run_times": {"this_property": ["HSE06 single point with band energies (12 atoms, 32 k-points, bands at 3 k-points): 15 s on 16 vCPUs (AMD EPYC).", "r²SCAN single point, 2 runs (12 atoms): 8 s (32 k-points) and 15 s (5×5×5 k-mesh) on 4 vCPUs.", "r²SCAN single point with band energies (12 atoms, 32 k-points, bands at 58 k-points): 5 s on 16 vCPUs (AMD EPYC).", "r²SCAN single point with band energies (12 atoms, 32 k-points, bands at 4 k-points): 6 s on 4 vCPUs (AMD EPYC).", "r²SCAN+SOC single point with band energies (12 atoms, 32 k-points, with a search for the band edges over many further k-points): 19 s on 16 vCPUs (Intel Xeon).", "Together these used 12 vCPU-minutes.", "Of these, the runs added for a study of the band edges with spin–orbit coupling (methods run: r²SCAN, r²SCAN+SOC) used 8.3 vCPU-minutes.", "A calculation may also rest on runs that weren't added for it."]}}